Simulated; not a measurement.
{"formula": "Ra2MnTaO6", "space_group": "I4/mmm", "property": "magnetic ordering temperature, exchange couplings and magnons", "method": {"name": "r²SCAN+U (U = 1.7 eV on Mn) fit to collinear orders' energies, with a classical Monte Carlo", "program": "The DFT code and UppASD 6.0.2", "known_error": "On oxides and fluorides with a U it was mostly too low, and came within a quarter of the measured ordering temperature for 7 of 9 in our first test but only 1 of 11 in a second, where it gave 0.1 to 2 times the measured one, and it was far too high for a ferromagnetic iodide."}, "notes": ["These values belong to the calculated collinear order, which may well not be the real one, and another order would have others.", "The couplings are from the energies of collinear orders, with the relaxed crystal held. 14 runs were made, in cells of up to 40 atoms. The k-meshes have 16 to 36 points.", "The model leaves out anisotropy, which can hold a collinear order against a small gain.", "The Curie–Weiss temperature is much rougher than an ordering temperature, and can have the wrong sign where couplings compete.", "A coupling's neighbours are the number of such pairs that an atom of its first site has, on average.", "With the same couplings, quantum spins S would have mean-field and Curie–Weiss temperatures (S + 1)/S times as large as these classical ones.", "With a U the couplings and magnons may still be too strong. Classical spins order too low, which can hide that in the temperature.", "The values leave out spin–orbit coupling.", "The remaining notes are on the crystal's structure and ground state.", "Nearly all the compounds of Ra from which the hull is built are copies of like elements' compounds, so a missing competing phase is likelier than usual.", "In our tests on oxides, the gap in r²SCAN with a U missed measured ones by 0.5 eV on average, and was about as often too wide as too narrow.", "r²SCAN+U can choose the wrong magnetic order, or give one to a crystal that really has none."], "caution": "Some of these results are doubtful; see the notes after them.", "structure": {"cell": {"a": 5.634, "c": 8.916}, "sites": [["Ra", "4d", 0, 0.5, 0.25], ["Mn", "2a", 0, 0, 0], ["Ta", "2b", 0, 0, 0.5], ["O", "4e", 0, 0, 0.2792], ["O", "8h", 0.2456, 0.2456, 0]], "relaxed_in": "r²SCAN+U (U = 1.7 eV on Mn)", "starting_structure": "a guess, made by putting other elements into another crystal's structure, with its cell estimated from like compounds, by learned potentials and a fit to DFT's volumes"}, "values": {"neel_temperature_K": null, "mean_field_temperature_K": null, "curie_weiss_temperature_K": -43, "model_keeps_the_order": false, "magnon_bandwidth_meV": null, "mean_spins_with_what_they_induce_μB": {"Mn": 4.0}, "chief_couplings": [{"pair": "Mn–Mn", "distance_Å": 5.63, "neighbours": 4, "spins": "opposed", "J_meV": -1.69}, {"pair": "Mn–Mn", "distance_Å": 5.98, "neighbours": 8, "spins": "half opposed", "J_meV": -0.21}, {"pair": "Mn–Mn", "distance_Å": 7.97, "neighbours": 4, "spins": "parallel", "J_meV": -0.19}, {"pair": "Mn–Mn", "distance_Å": 8.92, "neighbours": 2, "spins": "parallel", "J_meV": -1.01}]}, "ground_state": {"method": "r²SCAN+U", "program": "dft", "energy_above_hull_meV_per_atom": 29, "magnetic_order": "antiferromagnetic"}, "notes_on_the_results": {"notes": ["They are fitted to E = −Σ J e·e over pairs of unit vectors, so a positive J favours parallel spins. There are 4 couplings, out to 8.9 Å, which take in those of longer bonds. The fit misses the energies by 0.06 meV per spin, where those energies span 9.6 meV per spin. One of the orders lies 2.0 meV per spin below the calculated order.", "All of one atom's couplings add up to: Mn +3.98 meV. In such a sum each counts as positive where it favours this order. In the model, parallel spins lie 7.6 meV per spin above this order, with the structure held.", "Cooled in UppASD, the model ends in a spiral or canted state, 2.0 meV per spin below this order. That gain is 50.3% of the cooled state's energy. In that state the Mn–Mn pairs at 5.98 Å that are opposed in this order have a mean cosine of 0.00, and the Mn–Mn pairs at 8.92 Å that are parallel in this order have a mean cosine of −1.00.", "In a classical Monte Carlo (UppASD) the cooled state orders at 21 K, against 31 K in mean field. Since that state isn't the collinear order that was calculated, neither of its temperatures is given as a value.", "The remaining notes are on the crystal's structure and ground state.", "In rougher runs, whose k-points may differ, another magnetic order lies only 0.4 meV per Mn above the one that is given, and has a gap in r²SCAN+U that is about 0.7 eV wider."]}, "run_times": {"this_property": ["r²SCAN+U single point, 10 runs (spin-polarised): from 39 s (20 atoms, 32 k-points) to 2.3 min (40 atoms, 16 k-points) on 4 vCPUs (Intel Xeon), summing to 13 min.", "r²SCAN+U single point, 4 runs (40 atoms, 16 k-points, spin-polarised): 42 to 69 s each on 16 vCPUs (Intel Xeon), summing to 3.5 min.", "UppASD, classical Heisenberg Monte Carlo temperature scan with the model's ground state (2 spins and 18 couplings per cell, supercells of some thousands of spins): 42 s on 16 vCPUs (AMD EPYC).", "Together these used 2.0 vCPU-hours."]}}